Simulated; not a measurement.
{"formula": "InAsSe3S", "space_group": "P1", "property": "effective masses", "method": {"name": "r²SCAN+rVV10 without spin–orbit coupling or phonons, as the bare bands' conductivity masses, averaged over each edge's carriers at 300 K", "program": "The DFT code and BoltzTraP2 26.3.1", "known_error": "In our tests against HSE06 with spin–orbit coupling, r²SCAN's mean masses were 8% off for the electrons of 12 semiconductors and 13% off for the holes of nine, which were mostly too light."}, "notes": ["A carrier's mass is the harmonic mean over directions.", "The distance to the next band is the least at one k-point, among the states within 0.1 eV of the edge.", "Spin–orbit coupling on its heavy atoms can change the masses markedly.", "Coordinates of k are in the reciprocal axes of the conventional cell.", "The remaining notes are on the crystal's structure and ground state.", "The gap in r²SCAN+rVV10 is typically 20 to 30% too narrow, by our tests."], "caution": "Some of these results are doubtful; see the notes after them.", "values": {"electron_mass_mₑ": 0.73, "electron_masses_by_direction_mₑ": {"at 14° from the normal to the ab plane": 0.62, "at 10° from [110]": 0.78, "at 11° from [1−10]": 0.82}, "electron_density_of_states_mass_mₑ": 0.71, "effective_density_of_conduction_states_at_300_K_per_cm3": 1.5e+19, "conduction_bottom_at": "zone-boundary point k = (0, 0, 0.5)", "distance_to_the_next_conduction_band_eV": 1.4, "hole_mass_mₑ": 0.84, "hole_masses_by_direction_mₑ": {"at 10° from [011]": 0.44, "at 19° from [110]": 1.1, "at 7° from [1−11]": 2.3}, "hole_density_of_states_mass_mₑ": 1.4, "effective_density_of_valence_states_at_300_K_per_cm3": 4.1e+19, "valence_top_at": "zone-boundary point k = (0.5, 0.5, −0.5)", "distance_to_the_next_valence_band_eV": 0.27}, "structure": {"cell": {"a": 5.827, "b": 5.88, "c": 6.371, "alpha": 117.74, "beta": 116.73, "gamma": 89.52}, "sites": [["In", "1a", 0, 0, 0], ["As", "1a", 0.757, 0.2529, 0.4951], ["Se", "1a", 0.1447, 0.1709, 0.7561], ["Se", "1a", 0.4249, 0.8593, 0.2346], ["Se", "1a", 0.6156, 0.5863, 0.7544], ["S", "1a", 0.8446, 0.373, 0.2566]], "relaxed_in": "r²SCAN+rVV10", "starting_structure": "a calculated one from the Open Quantum Materials Database"}, "ground_state": {"method": "r²SCAN+rVV10", "program": "dft", "energy_above_hull_meV_per_atom": 96, "magnetic_order": "none"}, "notes_on_the_results": {"notes": ["HSE06 puts the valence top at Γ, so the holes' masses may differ from these."]}, "run_times": {"this_property": ["r²SCAN+rVV10 single point with band energies, 5 runs (6 atoms, 4×4×4 k-mesh): from 10 s (bands at 172 k-points) to 13 s (bands at 320 k-points) on 16 vCPUs (AMD EPYC), summing to 56 s.", "BoltzTraP2, band interpolation and Boltzmann transport (6 atoms, 4 bands, 693 irreducible k-points): 15 s on 4 vCPUs (AMD EPYC).", "Together these used 16 vCPU-minutes."]}}